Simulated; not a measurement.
{"molecule": "SbHMe", "what": "The cross section and rate for the ionisation of hydrido(methyl)antimony by electrons, with its polarisability, in the gas", "formula": "CH4Sb", "ligands": {"Me": "methyl"}, "about": "Each species is calculated as one molecule in vacuum, in its lowest form found. Molecules are chosen to fill series, and some have never been made.", "series": ["The ions of MHMe, in the gas", "The ions of SbHX, in the gas", "The ions of SbHₙMe, in the gas", "The ions of SbH₂₋ₙMeₙ, in the gas", "The ions of SbHMeₙ, in the gas"], "method": {"structure": "The lowest form found of the neutral, a doublet, from starts that the learned potential OrbMol-v2 proposed. It was relaxed in ωB97X-D3(BJ), in PySCF.", "cross_section": "The binary-encounter-Bethe (BEB) model of Kim and Rudd (Phys. Rev. A 50, 3954), a formula with no fitted constant, on the binding and kinetic energies of Hartree–Fock orbitals from PySCF 2.15.1. Those are in def2-TZVP. The level with the largest share (94%) of the orbital that ωB97X-D3(BJ)'s ion lacks is moved to ωB97M-V's vertical ionisation energy, as is any that lies above that, and the others keep Hartree–Fock's energies, which are often too deep. The rates depend strongly on those levels, so they're rougher than the peak. It's the total over all the ions that a collision gives, but leaves out excitation followed by autoionisation. Orbitals of like energies are listed together. Atoms beyond Ne have that basis uncontracted, and SBKJC core potentials, after Huo and Kim (Chem. Phys. Lett. 319, 576). Ionisation from those cores is left out.", "on_G₀W₀'s_levels": "The same sum, on ωB97X-D3(BJ)'s orbitals in that basis, with their binding energies from PySCF's G₀W₀ (density-fitted, by analytic continuation), and with no level moved. Each estimates a band of the photoelectron spectrum, without spin–orbit coupling, though beyond about 20 eV a real band often breaks up into satellites. Levels that DFT puts deeper than 40 eV only keep DFT's energies, and are marked so. A level's make-up is Löwdin's, in the free atoms' orbitals. Each spin has levels of its own, which only roughly stand for the ion's multiplets.", "dipole_and_polarisability": "ωB97M-V without its VV10 term, in PySCF, with all electrons in x2c-TZVPPall and diffuse functions. The polarisability is the electronic part alone, from the dipole in small static fields."}, "checks_against_measurements": ["On 13 measured peak cross sections of main-group molecules (etchants, CO2 and halides of Si, Ga, Ge and Sn), BEB on Hartree–Fock's levels is off by a mean of 1.54 Å² (20.6%), and it misses the limits that were set beforehand (20% in values, 50% in their differences, and 85% of those with the right sign). Its mean signed error is -9.8%, and its largest is 3.71 Å². Its differences between related molecules are 38% off, and 10 of the 11 that are clearly not zero have the right sign. On those 13, BEB on G₀W₀'s levels is off by 22.7%, and misses the limits too. On 7 more (alcohols, oxides of nitrogen and C2H2), which are too few to judge, the two are off by 12.5% and 20.6%, or 16.1% and 19.5% with a rough value for SiMe4.", "The rates, and the cross sections away from the peak, aren't checked.", "On 240 measured photoelectron bands up to 20 eV, of 50 small closed-shell molecules with no metal (matched in order), G₀W₀ is off by a mean of 0.24 eV (1.6%) and at most 1.0 eV, which passes the limit of 3% that was set beforehand. On 58 measured first bands of closed shells, many with heavy atoms, G₀W₀ is off by a mean of 0.15 eV (1.3%) and at most 0.5 eV, which passes the limit of 3% that was set beforehand. Radicals' aren't checked.", "On 16 measured polarisabilities (of hydrides, halides, three metallocenes and OsO4), ωB97M-V is off by a mean of 0.31 Å³ (3.6%), which passes the limit of 6% that was set beforehand, as do its trends. It had no case like this one, so this counts as unchecked."], "vertical_ionisation_energy_eV": {"ωB97M-V": 8.03, "PBE0-D3(BJ)": 8.09, "r²SCAN-D4": 8.2, "B2GP-PLYP-D3(BJ)": 8.01, "CCSD(T)": 8.01}, "Hartree–Fock_orbitals_[binding_eV,kinetic_eV,electrons]": [[8.4, 10.7, 1, "moved to the ionisation energy"], [9.6, 14.6, 1], [10.0, 15.7, 1], [11.8, 18.3, 2], [15.4, 25.1, 4], [17.9, 11.5, 1], [19.4, 11.4, 1], [25.7, 30.9, 2], [305.5, 435.9, 2]], "BEB_cross_section_Å²": {"10 eV": 0.441, "12 eV": 1.23, "15 eV": 2.52, "20 eV": 4.53, "30 eV": 7.0, "50 eV": 8.42, "70 eV": 8.35, "100 eV": 7.69, "200 eV": 5.65, "500 eV": 3.13, "1000 eV": 1.85}, "its_peak": {"eV": 57, "Å²": 8.47}, "BEB_rate_coefficient_for_Maxwellian_electrons_m³_per_s": {"kT = 2 eV": {"value": 6.2e-16, "with_the_methods'_highest_and_lowest_ionisation_energies": [5.7e-16, 6.2e-16]}, "kT = 3 eV": {"value": 3.7e-15, "with_the_methods'_highest_and_lowest_ionisation_energies": [3.5e-15, 3.7e-15]}, "kT = 5 eV": {"value": 1.8e-14, "with_the_methods'_highest_and_lowest_ionisation_energies": [1.8e-14, 1.8e-14]}, "kT = 10 eV": {"value": 7.6e-14, "with_the_methods'_highest_and_lowest_ionisation_energies": [7.5e-14, 7.6e-14]}}, "on_G₀W₀'s_levels": {"G₀W₀_levels_[binding_eV,kinetic_eV,electrons,make-up]": [[8.1, 11.0, 1, "96% Sb 5p"], [9.6, 15.7, 1, "52% Sb 5p"], [10.0, 16.4, 1, "51% Sb 5p, 20% C 2p"], [11.5, 18.8, 2, "34% H 1s, 32% Sb 5p"], [14.5, 25.3, 4, "58% C 2p, 36% H 1s"], [16.8, 12.0, 1, "57% Sb 5s, 23% H 1s"], [17.6, 12.3, 1, "60% Sb 5s, 20% H 1s"], [22.6, 30.9, 2, "50% C 2s, 37% H 1s"], [279.5, 435.5, 2, "99% C 1s", "DFT's"]], "BEB_cross_section_Å²": {"10 eV": 0.396, "12 eV": 1.21, "15 eV": 2.57, "20 eV": 4.77, "30 eV": 7.41, "50 eV": 8.88, "70 eV": 8.8, "100 eV": 8.09, "200 eV": 5.93, "500 eV": 3.28, "1000 eV": 1.94}, "its_peak": {"eV": 56, "Å²": 8.94}, "BEB_rate_coefficient_for_Maxwellian_electrons_m³_per_s": {"kT = 2 eV": 6e-16, "kT = 3 eV": 3.7e-15, "kT = 5 eV": 1.9e-14, "kT = 10 eV": 7.9e-14}, "agreement": "Its first level, at 8.15 eV, is 1% above ωB97M-V's vertical ionisation energy without its spin–orbit shift. Its peak is 5% above that on Hartree–Fock's levels, and its rate at kT = 3 eV is within 1% of theirs."}, "in_ωB97M-V": {"dipole_moment_D": 0.72, "mean_polarisability_Å³": 8.83}, "atoms_in_ωB97X-D3(BJ)_Å": "Sb 0.000 0.000 0.000; H 0.145 -1.695 0.143; C 0.615 0.339 2.033; H 0.621 1.410 2.235; H -0.075 -0.154 2.719; H 1.617 -0.063 2.191", "run_times": ["ωB97X-D3(BJ) relaxations of a neutral species, with its vibrations, and its single points in four functionals and with spin–orbit coupling, and its ions at that structure, its Hartree–Fock orbitals and its dipole in small fields, in PySCF (6 atoms): 144 s on 4 vCPUs (AMD EPYC).", "ωB97X-D3(BJ) single points of a neutral and its cation, with the neutral's Hartree–Fock orbitals and G0W0 levels, in PySCF (6 atoms): 23 s on 4 vCPUs (AMD EPYC)."]}